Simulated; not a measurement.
{"subject": "Segregation of S in place of Ti to the coincidence interface of C54 TiSi2(001) with N-terminated wurtzite AlN(000-1)", "series": ["Guests in place of Ti at the coincidence interface of C54 TiSi2(001) with N-terminated wurtzite AlN(000-1), in which the guest changes", "S in place of Ti at the interfaces of TiSi2 (C54), in which the other material or the faces that meet changes"], "method": "Plane-wave PAW r²SCAN, at a cutoff of 510 eV, with no spin–orbit coupling, zero-point energy or entropy. The periodic cell has 153 sites and one guest for every 0.79 nm² of the interface, 9.5 Å from its images. Its size is fixed, and its second interface, whose atoms are held, is 15.0 Å away across the TiSi2. The learned potential PET-MAD proposed forms at the interface from 49 starts. r²SCAN relaxed 6 of those forms, mostly the likeliest to be lowest. The perfect crystal, in a cell of 96 sites, was searched likewise. Throughout, the perfect crystal included, the guest replaces one Ti atom. It may prefer another sort of site, which isn't compared here. A guest beside a vacancy wasn't tried, and a large one may lie lower there. Nor was it tried on the sites of the AlN or inside that, where it may lie lower. Relaxations ran to 0.015 eV/Å, looser than the program's default, on 6 k-points with a Gaussian smearing of 0.25 eV. Each energy is a single point on 28 k-points, at a smearing of 0.15 eV, with a search for lower electronic states, extrapolated to no smearing. In those the program solves a few k-points and interpolates to the rest, which isn't its default, and the search's trials take a coarser mesh. The other cells' meshes are about as dense. The other methods are such single points on r²SCAN's lowest structures, scaled to their own volume of TiSi2: PBEsol (480 eV, lengths × 0.996) and RPBE (480 eV, lengths × 1.0114). Neighbours are an element's atoms up to 1.25 times as far as its nearest. A segregation energy is a form's energy less that of the guest's lowest form in the perfect crystal, so a negative one means that the interface binds it. Whether the guest would dissolve or precipitate isn't tested.", "known_errors": "In our tests on 6 cases at interfaces, twice the area moved the lowest segregation energy by 0.04 eV on average (8% of the mean size, and at most 0.11 eV), and the change in the work of separation by 0.07 eV on average (8% of the mean size, and at most 0.18 eV). Harder searches on other potentials found a form over 0.05 eV lower, in the bulk or at the interface, in none of 20 random cases, and on the faces in 4 of 20. None of those tests had a compound wire or SiO2. ", "lab_check": "Too few measurements could be compared to pass or fail our segregation energies at interfaces. Against the only one, a loosely measured enthalpy at Al's interface with Al₂O₃, r²SCAN bound the guest too weakly, by 57% of the measured size.", "clean_interface": {"method": "r²SCAN", "surface_cells_of_wire_and_partner": [4, 9], "angle_between_their_shortest_lattice_vectors_deg": 0.1, "wire_strain_percent": 0, "partner_principal_strains_percent": [2.5, 1.9], "wire_thickness_A": 15.0, "partner_thickness_A": 10.2, "wire_atoms_in_a_full_layer": 12, "wire_atoms_added_at_the_interface": -3, "wires_outer_layers": [{"atoms": 9, "spacing_from_the_partners_first_layer_A": 1.87}], "pairs_across_the_interface": {"Si-Al": {"shortest_A": 2.66, "within_2.78_A": {"pairs_per_nm2": 6.4, "mean_A": 2.73}}, "Si-N": {"shortest_A": 1.81, "within_2.18_A": {"pairs_per_nm2": 7.6, "mean_A": 1.86}}, "Ti-Al": {"shortest_A": 2.98, "within_3.37_A": {"pairs_per_nm2": 11.4, "mean_A": 3.1}}, "Ti-N": {"shortest_A": 2.06, "within_2.77_A": {"pairs_per_nm2": 3.8, "mean_A": 2.1}}}, "work_of_separation_J_m2": 3.67, "parted_face": "The faces keep the interface's own arrangement or number of atoms, so they aren't both perfect.", "work_of_adhesion_against_a_perfect_face_J_m2": 3.33, "work_of_parting_one_layer_within_the_wire_J_m2": 2.98, "found_by": "learned potentials' searches over translations and the number of the wire's formula units, with the lowest forms relaxed in r²SCAN. The orientation and termination were chosen, and the interface was kept sharp.", "antisites": "Unlike atoms of the wire have changed places beside the clean interface, so some may lie on the other element's sites. Sites here are named by their atoms in the clean cell. So a guest or vacancy in such an atom's place is really on the other sublattice, and its binding includes that antisite's removal, while the other element in its place restores the crystal's order."}, "in_the_perfect_crystal": [{"form": "in place of Ti", "r²SCAN": {"site_without_the_guest": {"neighbours": "10 Si at a mean 2.67 Å and 4 Ti at a mean 3.19 Å", "Voronoi_volume_A3": 14.0}, "guest_off_that_site_A": 0.98, "guest_to_neighbours_A": {"Si": [2.15, 2.15], "Ti": [2.62, 2.62]}, "guest_Voronoi_volume_A3": 15.4, "largest_move_of_the_host_A": 0.37, "guest_Bader_charge_e": -1.48}}], "at_the_interface": [{"form": "off its site, 1.4 Å from the plane, with one Ti site left empty 1.7 Å away", "such_places_per_nm2": 1.27, "r²SCAN": {"site_without_the_guest": {"neighbours": "1 N at a mean 2.11 Å, 6 Si at a mean 2.66 Å and 3 Ti at a mean 3.11 Å", "Voronoi_volume_A3": 14.4}, "guest_off_that_site_A": 1.73, "guest_to_neighbours_A": {"Si": [2.18, 2.19], "Ti": [2.45, 2.49], "Al": [2.88], "N": [2.94, 3.1, 3.16]}, "guest_Voronoi_volume_A3": 16.0, "largest_move_of_the_host_A": 0.76, "guest_Bader_charge_e": -1.48, "segregation_energy_eV": -2.44}}, {"form": "in place of Ti, 2.5 Å from the plane", "such_places_per_nm2": 1.27, "r²SCAN": {"site_without_the_guest": {"neighbours": "9 Si at a mean 2.69 Å and 4 Ti at a mean 3.26 Å", "Voronoi_volume_A3": 14.9}, "guest_off_that_site_A": 1.31, "guest_to_neighbours_A": {"Si": [2.14, 2.19, 2.38]}, "guest_Voronoi_volume_A3": 17.4, "largest_move_of_the_host_A": 0.62, "guest_Bader_charge_e": -1.5, "segregation_energy_eV": -2.24}}, {"form": "in place of Ti, 2.6 Å from the plane (the roomiest site)", "such_places_per_nm2": 1.27, "r²SCAN": {"site_without_the_guest": {"neighbours": "9 Si at a mean 2.69 Å and 4 Ti at a mean 3.26 Å", "Voronoi_volume_A3": 14.9}, "guest_off_that_site_A": 1.29, "guest_to_neighbours_A": {"Si": [2.14, 2.19, 2.39]}, "guest_Voronoi_volume_A3": 17.1, "largest_move_of_the_host_A": 0.61, "guest_Bader_charge_e": -1.5, "segregation_energy_eV": -2.14}}, {"form": "in place of Ti, 1.8 Å from the plane", "such_places_per_nm2": 1.27, "r²SCAN": {"site_without_the_guest": {"neighbours": "10 Si at a mean 2.72 Å and 3 Ti at a mean 3.10 Å", "Voronoi_volume_A3": 14.9}, "guest_off_that_site_A": 1.41, "guest_to_neighbours_A": {"Si": [2.19, 2.26, 2.5], "Ti": [2.51]}, "guest_Voronoi_volume_A3": 17.2, "largest_move_of_the_host_A": 0.45, "guest_Bader_charge_e": -1.43, "segregation_energy_eV": -2.04}}, {"form": "in place of Ti, 1.2 Å from the plane", "such_places_per_nm2": 1.27, "r²SCAN": {"site_without_the_guest": {"neighbours": "1 N at a mean 2.12 Å, 6 Si at a mean 2.67 Å and 4 Ti at a mean 3.24 Å", "Voronoi_volume_A3": 14.7}, "guest_off_that_site_A": 1.0, "guest_to_neighbours_A": {"Si": [2.13, 2.34], "Ti": [2.44, 2.49], "Al": [2.87], "N": [2.91, 3.0, 3.29]}, "guest_Voronoi_volume_A3": 16.0, "largest_move_of_the_host_A": 0.51, "guest_Bader_charge_e": -1.44, "segregation_energy_eV": -1.89}}, {"form": "in place of Ti, 1.1 Å from the plane (the tightest site)", "such_places_per_nm2": 1.27, "r²SCAN": {"site_without_the_guest": {"neighbours": "1 N at a mean 2.06 Å and 6 Si at a mean 2.72 Å", "Voronoi_volume_A3": 14.4}, "guest_off_that_site_A": 0.93, "guest_to_neighbours_A": {"Si": [2.2, 2.34], "Ti": [2.56, 2.58, 2.62], "Al": [2.76], "N": [2.78, 3.08, 3.29]}, "guest_Voronoi_volume_A3": 15.2, "largest_move_of_the_host_A": 0.78, "guest_Bader_charge_e": -1.46, "segregation_energy_eV": -1.85}}], "lowest_form": {"segregation_energy_eV": {"r²SCAN": -2.44, "PBEsol": -2.35, "RPBE": -2.26}, "agreement": "The methods agree on the sign. In r²SCAN, PBEsol and RPBE the interface binds the guest. They span 0.18 eV, or 7% of the largest."}, "cohesion": {"method": "The cell is parted between its two materials by 13 Å of vacuum, with a dipole correction, and relaxed. The change in the work of separation is the guest's energy on the faces less that in its lowest form at the interface (Rice and Wang's measure), so a positive one strengthens it and a negative one embrittles it. This is ideal brittle parting, with no plasticity, and it matters only as far as the guest gathers there. r²SCAN relaxed 5 of the potential's forms on the faces. The two materials stay joined at the cell's second interface.", "lab_check": "This sort missed its lab check, of the sign of a guest's effect on adhesion. With the guest in the lowest form that counted on either face, r²SCAN (in some cases r²SCAN+rVV10) had the right sign in 12 of 13 cases where it lowers a measured adhesion, and in 6 of 11 where it raises one (3 of 11 before we found values on oxides' faces unsound, and stopped counting them). With the guest kept on the wire's face those were 9 of 13 and 9 of 11. Most of the measurements are loose, and a bare face can be far more reactive than a real one.", "doubts": ["Some of these results are doubtful; see the notes after them."], "with_the_guest_on_the_face_of_the_wire": {"form": "in place of Ti, 0.7 Å beneath the outermost plane of the face of TiSi2, though open to the vacuum", "r²SCAN": {"site_without_the_guest": {"neighbours": "6 Si at a mean 2.58 Å and 4 Ti at a mean 3.08 Å"}, "guest_off_that_site_A": 1.26, "guest_to_neighbours_A": {"Ti": [2.42, 2.51, 2.57], "Si": [2.64, 3.16]}, "largest_move_of_the_host_A": 2.03, "guest_Bader_charge_e": -1.1, "change_in_work_function_eV": 0.01, "segregation_energy_eV": -5.52}, "change_in_work_of_separation_eV_per_guest": {"r²SCAN": -3.07, "PBEsol": -3.02, "RPBE": -2.96}, "at_this_coverage": {"r²SCAN": {"J_m2": -0.63, "percent_of_the_clean_work": -17.0}}, "agreement": "The methods agree on the sign. In r²SCAN, PBEsol and RPBE it lowers the work of this parting, which may not be the easiest. They span 0.11 eV, or 4% of the largest."}, "with_the_guest_on_the_face_of_the_other_material": "No form there counted, so there's no value, though that parting may be the easier one.", "notes_on_the_results": {"doubts": ["A form that counts on the faces moves three or more of the host's atoms by over 0.6 Å in this narrow cell, so its energy may depend on the coverage. ", "In r²SCAN, PBEsol and RPBE, on the faces, the cell without the guest is magnetic, and the guest can change its moments.", "The clean TiSi2 parts more easily within itself, so this isn't where the joint would break, and its own atoms may also gain by staying on the other face.", "So its faces are metastable, and the value of a guest that disturbs them is unsure by up to about 1.1 eV."]}}, "structure": {"about": "The lowest form at the interface, relaxed in r²SCAN, in Å, from the guest outwards. The interface is normal to z.", "cell": [[9.515, 0.0, 0.0], [4.715, 8.265, 0.0], [1.303, 1.547, 25.13]], "atoms": "S 0.00 0.00 0.00; Si -1.84 1.08 0.48; Si 0.73 0.97 -1.82; Ti -0.37 -2.39 0.35; Ti -1.83 -0.62 -1.57; Al -0.31 -0.18 2.86; N 1.23 0.75 2.57; Si 0.67 -2.19 -1.86; N -1.97 0.78 2.26; N -0.35 -2.02 2.40; Si 2.40 -2.11 0.52; Ti 2.93 -0.67 -1.54; Si -0.71 3.33 0.52; Si -1.96 2.18 -1.81; Si -2.97 -2.35 0.35; Si 2.86 2.12 -1.74; Al 2.80 -0.13 2.82; Ti 0.61 3.63 -1.64; Al 1.22 2.53 2.90; Si -0.60 -1.31 -3.82; Si -1.71 -3.33 -1.73; Ti -0.66 1.42 -3.85; N 2.85 -1.99 2.29; Si 4.03 1.08 0.31; N -0.39 3.49 2.32; Si 1.74 -0.04 -3.84; Al 1.24 -2.89 2.91; Al -1.96 2.59 2.93; Ti 2.76 3.49 0.34; Al -3.56 -0.18 2.73; Si -4.17 0.65 -1.60; Al -1.93 -2.96 2.82; N -3.52 -2.02 2.15; N -0.39 -0.18 4.77; Si -3.06 0.03 -3.82; Si -4.24 -1.93 -1.66; N 4.39 0.78 2.13; N 2.78 3.46 2.37; Si 1.75 2.84 -3.84; Ti 1.83 -2.73 -3.90; Al 1.25 0.74 5.22; N 2.88 -0.18 4.74; Ti -3.02 -2.68 -3.82; N 1.22 2.61 4.80; Si -0.62 -4.09 -3.82; Al -0.36 -2.01 5.28; Si -3.03 2.85 -3.87; Al -1.95 0.72 5.30; N 1.27 -2.92 4.79; N -1.95 2.57 4.79; Ti 4.11 1.41 -3.81; Al 4.38 2.58 2.84; N -3.53 -0.18 4.66; N -1.94 -2.94 4.74; Si -0.71 0.02 -5.98; Al 2.86 -1.99 5.30; Ti 1.71 1.43 -5.95; Al -0.35 3.50 5.31; Si 1.76 -1.32 -5.99; Ti 5.21 3.41 -1.62; Al -5.08 -2.92 2.81; Ti -0.64 -2.72 -5.98; Si -0.65 2.82 -5.97; Al -3.50 -2.00 5.28; Si -5.34 -1.28 -3.80; Si -2.99 -1.31 -5.96; Ti -3.05 1.42 -5.98; Al 2.81 3.49 5.31; N 4.40 2.56 4.74; Al 4.42 0.74 5.33; Si 4.07 0.04 -5.94; N 5.99 3.53 2.38; N 1.26 0.74 7.21; Si 6.25 3.89 0.59; N -0.34 -2.01 7.17; Si -6.43 -3.41 -1.64; Si 1.71 -4.11 -6.02; N -1.94 0.73 7.19; N -5.08 -2.93 4.71; Al -0.33 -0.18 7.74; Si 4.12 2.80 -5.97; Si -5.39 -4.13 -3.81; Si -3.05 -4.09 -5.96; N 2.86 -1.99 7.19; N -0.34 3.50 7.20; Ti 0.53 -0.65 -8.09; N -3.49 -2.00 7.17; Al 1.24 2.57 7.79; Al 1.26 -2.92 7.67; Al 2.84 -0.18 7.81; Al -1.94 2.57 7.70; Si -1.82 0.77 -8.13; Si 0.48 2.10 -8.09; Ti -5.40 -2.71 -5.94; Al -1.90 -2.93 7.74; N 2.83 3.49 7.24; N 4.42 0.75 7.24; Al -3.51 -0.18 7.79; Si -1.88 -2.03 -8.09; Si 2.92 0.77 -8.05; Al 5.97 3.49 5.31; Si 2.89 -2.08 -8.06; Si 0.57 -3.41 -8.13; Ti -1.86 3.48 -8.13; Ti -4.24 -0.63 -8.09; Ti 2.88 3.50 -8.08; Al 4.41 2.58 7.82; N -0.33 -0.19 9.65; Al -5.07 -2.93 7.70; Si -4.18 -3.38 -8.09; Si 5.23 2.11 -8.13; N 5.98 3.49 7.19; N 1.26 -2.92 9.54; N -1.93 2.56 9.56; N 1.24 2.58 9.77; N 2.84 -0.20 9.78; Si 0.50 0.75 -10.20; N -1.89 -2.92 9.64; N -3.49 -0.19 9.69; Al -0.28 -2.03 10.17; Al 1.23 0.72 10.32; Si 0.48 -2.04 -10.21; Al -1.90 0.76 10.22; Ti -1.89 -0.65 -10.26; Ti 2.88 -0.64 -10.11; Si -1.95 2.10 -10.30; Si 2.85 2.10 -10.19; Al 2.87 -2.13 10.20; Al -0.42 3.54 10.21; Ti 0.48 3.50 -10.24; Si -1.82 -3.38 -10.24; Al -3.49 -2.05 10.21; N 4.43 2.59 9.77; Si -4.20 0.76 -10.24; N -5.06 -2.94 9.56; Al 2.84 3.55 10.30; Si -4.30 -2.03 -10.21; Al 4.46 0.73 10.35; Ti 5.24 3.49 -10.35; Si 1.73 0.03 -12.20; Al 6.10 3.55 10.19; Si -0.55 -1.23 -12.34; Ti -0.66 1.41 -12.37; Si -6.58 -3.38 -10.26; Ti 1.68 -2.65 -12.32; Si 1.66 2.68 -12.34; Si -3.16 -0.04 -12.45; Ti -3.09 -2.68 -12.31; Ti 4.01 1.42 -12.32; Si -0.87 -4.05 -12.44; Si -1.84 4.40 12.40; Si -5.56 -1.26 -12.31; Si -5.38 -4.02 -12.45"}, "run_times": ["relaxations with the learned potential PET-MAD, which propose the guest's sites, 3 runs (96 to 153 atoms): 74 to 302 s each on 16 vCPUs (AMD EPYC, Intel Xeon).", "r²SCAN relaxation, 16 runs (96 to 153 atoms): 71 to 533 s each on 8 vCPUs (AMD EPYC, AMD EPYC 9755, Intel Xeon).", "r²SCAN single point, with a search for lower electronic states, in the DFT code, 2 runs (96 atoms): 318 to 859 s each on 8 vCPUs (AMD EPYC, Intel Xeon).", "PBEsol stresses of the perfect crystal, for its lattice, in the DFT code (6 atoms): 76 s on 16 vCPUs (AMD EPYC).", "PBEsol single point, with a search for lower electronic states, in the DFT code, 2 runs (96 atoms): 182 to 376 s each on 8 vCPUs (AMD EPYC, Intel Xeon).", "RPBE stresses of the perfect crystal, for its lattice, in the DFT code (6 atoms): 59 s on 16 vCPUs (AMD EPYC).", "RPBE single point, with a search for lower electronic states, in the DFT code, 2 runs (96 atoms): 148 to 697 s each on 8 vCPUs (AMD EPYC, Intel Xeon).", "r²SCAN single point, with a search for lower electronic states, in the DFT code, 4 runs (153 atoms): 48 to 160 s each on one H100.", "r²SCAN single point, with a search for lower electronic states, in the DFT code, 6 runs (153 atoms): 564 to 3,411 s each on 16 vCPUs (AMD EPYC, Intel Xeon, Intel Xeon 6975P-C).", "PBEsol single point, with a search for lower electronic states, in the DFT code (153 atoms): 367 s on 16 vCPUs (AMD EPYC 9755).", "PBEsol single point, with a search for lower electronic states, in the DFT code, 4 runs (153 atoms): 33 to 106 s each on one H100.", "RPBE single point, with a search for lower electronic states, in the DFT code (153 atoms): 310 s on 16 vCPUs (AMD EPYC).", "RPBE single point, with a search for lower electronic states, in the DFT code, 4 runs (153 atoms): 29 to 72 s each on one H100.", "r²SCAN relaxation, 3 runs (153 atoms): 38 to 62 s each on one H100.", "r²SCAN relaxation, 8 runs (153 atoms): 1,477 to 5,548 s each on 16 vCPUs (Intel Xeon, Intel Xeon 6975P-C)."]}